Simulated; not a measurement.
{"formula": "ZnCO3", "space_group": "R-3c", "property": "the elastic constants, and the bulk, shear and Young's moduli", "method": {"name": "small strains, starting from the crystal as relaxed in LDA", "program": "our DFT code", "run_in": "LDA", "as_run": ["Our DFT code strained the relaxed crystal, in LDA."], "by_quantity": ["bulk modulus: LDA, Hill's mean"], "in_general": "The cell is strained slightly along each independent direction, its atoms are relaxed, and the elastic constants are read from the stresses, in the ground state's own method and magnetic order. The moduli are Hill's means for a dense polycrystal at 0 K. They say how a perfect crystal gives at first, and nothing of when it yields or breaks. Our DFT code, VASP or ABINIT gives the forces and stresses, and our own scripts fit the constants to them. Outside our DFT code they also relax the atoms, and they correct VASP's stress for its cutoff."}, "notes": ["Our DFT code strained the relaxed crystal, in LDA."], "values": {"bulk_modulus_in_GPa": 150, "shear_modulus_in_GPa": 62, "Young's_modulus_in_GPa": 164}, "structure": {"cell": {"a": 4.606, "c": 14.549}, "sites": [["Zn", "6b", 0, 0, 0], ["C", "6a", 0, 0, 0.25], ["O", "18e", 0.278, 0, 0.25]], "relaxed_in": "LDA", "starting_structure": "a measured one from the Crystallography Open Database"}, "notes_on_the_results": {"notes": ["Elastic constants in GPa (atoms relaxed under strains of about 1%, x along a and y in the plane of a and b): C₁₁ = 293, C₁₂ = 133, C₁₃ = 96.9, C₃₃ = 175, C₄₄ = 50.5, C₁₄ = 12.3.", "A polycrystal, by Hill's mean: bulk modulus 150 GPa, shear modulus 62.3 GPa, Young's modulus 164 GPa, Poisson's ratio 0.32."]}, "run_times": {"this_calculation": ["Our DFT code, LDA relaxation in a fixed cell for the elastic constants, 4 runs (10 atoms, 200 k-points): from 11 s (4 steps) to 16 s (6 steps) on 4 vCPUs (AMD EPYC), summing to 52 s."]}}